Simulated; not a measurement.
{"material": "amorphous W₃₅Ni₂₅P₂₅B₁₅", "nominal_atomic_percent": {"B": 15.0, "Ni": 25.0, "P": 25.0, "W": 35.0}, "how_its_cells_were_made": "The learned potential PET-MAD-S 1.6 cooled 6 melts of about 100 atoms (starting temperature 4100 to 4400 K) at 110 to 120 K/ps, with its pressure corrected to DFT's, to 45% of their starting temperature, and then to 300 K in a few ps. VASP, in r²SCAN at one k-point, without spin, then relaxed each glass's atoms and volume at 0 K. So fast a quench leaves more disorder than a real glass has, and the composition may really crystallise or unmix.", "cells": 6, "density": {"method": "The volume that VASP's r²SCAN gave after the learned potential's quench.", "known_error": "Against 31 measured amorphous metals it was 3% high on average, and its root-mean-square error in a change was 9%.", "g_per_cm3": 11.5}, "resistivity": {"method": "Calculated by the Kubo–Greenwood formula, in r²SCAN without spin, by our plane-wave PAW DFT code, at 500 eV on a shifted 3×3×3 mesh. The formula's delta function is broadened to a half-width of 0.1 eV at 1/e of its height. The cells' conductivities are averaged over the axes and then over the cells. The structure is VASP's relaxed one, with no thermal motion, so the temperature enters only by the Fermi function. Spin–orbit coupling, localisation beyond the cell, and a real sample's impurities, voids and surfaces are left out.", "known_error": "It narrowly missed our bar on 93 measured amorphous metals with under 40% of Mn, Fe and Co. It was about 10% low on average, and the root-mean-square error of the logarithm was 26% (32% among films), against 53% for one constant. By a split made afterwards, the 71 that are based on transition metals give 21% against 28%, with 83% of clearly different pairs in the right order, where our bar is 85%. All ten that measure over 300 µΩ cm came out at 0.4 to 0.7 of that. Only one of the 93 held nitrogen, and none was a boride or phosphide of an early transition metal.", "numerical_tests": "In tests on other cells, a 4×4×4 mesh moved seven resistivities by −2 to +7%. In PBEsol, 200 atoms moved three glasses' by about 1%, and raised a better conductor's by 19%. Our own sum on VASP's matrix elements agreed within 3% in three cells, in r²SCAN and PBEsol.", "cautions": ["Some of these results are doubtful; see the notes after them."], "at_300_k_microohm_cm": 220.0, "its_standard_error_over_the_cells": 5.0, "by_cell_microohm_cm": {"1": 195.0, "2": 219.0, "3": 230.0, "4": 224.0, "5": 225.0, "6": 228.0}, "at_other_broadenings_microohm_cm": {"0.05 eV": 241.0, "0.2 eV": 208.0, "0.4 eV": 195.0}, "notes_on_the_results": {"cautions": ["In cells 2, 3, 4, 5 and 6, the program found no broadening at which the conductivity is level at 300 K.", "The ten checked alloys that were calculated at over 200 µΩ cm came out at 0.5 to 1.4 of their measured values, and mostly too low."]}}, "thermal_conductivity": {"method": "The electrons' part is from the same Kubo–Greenwood sums, in r²SCAN without spin, by our plane-wave PAW DFT code. The vibrations' part is by the harmonic theory of Allen and Feldman, in r²SCAN without spin, by our plane-wave PAW DFT code. That relaxed the atoms of cells 1 and 2 again, and found the force constants by perturbation theory, at 500 eV and Γ with the levels smeared by 0.2 eV. They were interpolated to 4×4×4 wavevectors, and the theory's delta function was given a standard deviation of 0.65 to 0.68 meV. The structure is frozen at every temperature. Anharmonicity and the long free paths of sound waves are left out.", "known_error": "It failed our check on 17 totals from laboratories, with a root-mean-square error of the logarithm of 44%, against 42% for a guess from one resistivity for all. Without one paper's three Fe–Sn films, whose values are indirect, those are 27 and 39%. By a split made afterwards, the seven non-magnetic ones, all bulk glasses of Zr or Pd, give 9 and 15%, but are too few to judge by. The electrons' part has the resistivity's error. In five non-magnetic glasses the vibrations' part was 0.4 to 0.8 of what the measured total leaves after the Wiedemann–Franz law. Only room temperature was compared.", "total_at_300_k_w_per_m_k": 3.76, "electrons_part_at_300_k_w_per_m_k": 3.31, "their_lorenz_number_v2_per_k2": 2.42e-08, "vibrations_part_at_300_k_w_per_m_k": 0.45, "total_by_temperature_w_per_m_k": {"100 K": 1.47, "150 K": 2.07, "200 K": 2.64, "250 K": 3.2, "300 K": 3.76, "400 K": 4.9, "500 K": 6.07, "600 K": 7.28}}, "thermopower": {"method": "The same Kubo–Greenwood sums, in r²SCAN without spin, by our plane-wave PAW DFT code.", "known_error": "It isn't converged in the mesh or the broadening, and halving or doubling that flipped its sign in about a third of 270 alloys. In three papers' nine glasses, eight of them based on Ca or Ga, its sign was right, and its root-mean-square error was 4 µV/K, against 6 for guessing zero. It didn't follow their changes with composition.", "at_300_k_microvolt_per_k": 0.2, "its_standard_error_over_the_cells": 2.0, "at_other_broadenings_microvolt_per_k": {"0.05 eV": -4.0, "0.2 eV": 0.8}}, "density_of_states": {"method": "Our sums over the same levels, in r²SCAN without spin, by our plane-wave PAW DFT code, each broadened by exp(−x²/s²) with s = 0.15 eV, and counting both spins.", "known_error": "It wasn't checked against measurements. A measured Sommerfeld coefficient is larger than the bare one, by the electrons' coupling to vibrations and spins.", "at_the_fermi_level_per_ev_and_atom": 0.44, "bare_sommerfeld_coefficient_mj_per_k2_and_mole_of_atoms": 1.0, "by_depth_below_the_fermi_level_per_ev_and_atom": {"0.5 eV": 0.57, "1 eV": 0.74, "1.5 eV": 0.98, "2 eV": 1.09, "2.5 eV": 1.09, "3 eV": 1.07, "3.5 eV": 0.94, "4 eV": 0.77, "4.5 eV": 0.65, "5 eV": 0.61, "5.5 eV": 0.57, "6 eV": 0.47, "6.5 eV": 0.4, "7 eV": 0.36, "7.5 eV": 0.3, "8 eV": 0.23}}, "thermodynamics": {"method": "Our harmonic sums over the modes of cells 1 and 2, in r²SCAN without spin, by our plane-wave PAW DFT code, at constant volume and with no part for electrons or spins.", "known_error": "They weren't checked against measurements. They leave out anharmonicity, expansion, the glass transition and the configurational entropy.", "heat_capacity_j_per_g_k": {"100 K": 0.134, "150 K": 0.181, "200 K": 0.21, "250 K": 0.229, "300 K": 0.242, "400 K": 0.257, "500 K": 0.265, "600 K": 0.27}, "vibrational_entropy_at_300_k_j_per_k_and_mole_of_atoms": 27.1, "zero_point_energy_mev_per_atom": 47.8}, "run_times": ["r²SCAN ground state and Kubo–Greenwood sums in our DFT code, 6 runs (100 atoms): 138 to 235 s each on 16 vCPUs (AMD EPYC).", "r²SCAN relaxation, perturbation theory and Allen–Feldman sums in our DFT code, 2 runs (100 atoms): 490 to 530 s each on 16 vCPUs (AMD EPYC)."]}